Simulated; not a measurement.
{"formula": "B2O3", "space_group": "P3_121", "property": "vacancy", "of": {"defect": "B vacancy", "charge": 0}, "method": {"name": "r²SCAN supercell, relaxed in a fixed cell", "program": "dft", "known_error": "In 25 pure metals the vacancy's energy was 0.3 eV from the measured one on average and up to 1.1 eV off, and five vacancies other than O's in compounds with a gap were 0.2 to 1.1 eV too low; no alloy or metallic compound was checked, and of magnetic compounds only two oxides, whose O vacancies were 0.3 and 0.9 eV too high."}, "notes": ["It is in a supercell of 135 atoms that repeats every 11.3 Å.", "In the compound the chemical potential of B is at most its element's, and wherever it is lower, the vacancy costs less by as much.", "Only the neutral defect was calculated, though in a crystal with a gap a charged one may cost less.", "The remaining notes are on the crystal's structure and ground state.", "The gap in r²SCAN is typically 20 to 30% too narrow, by our tests."], "caution": "Some of these results are doubtful; see the notes after them.", "values": {"formation_energy_with_its_atom_put_in_its_element_eV": 10.06, "the_same_with_no_atom_moved_eV": 11.33, "element_as": "α-rhombohedral B (space group R-3m)", "change_of_net_moment_muB": 1.0}, "structure": {"cell": {"a": 4.346, "c": 8.398}, "sites": [["B", "6c", 0.1682, 0.3977, 0.8914], ["O", "3a", 0.8398, 0, "1/3"], ["O", "6c", 0.1431, 0.5454, 0.462]], "relaxed_in": "r²SCAN", "starting_structure": "a measured one from the Crystallography Open Database"}, "ground_state": {"method": "r²SCAN", "program": "dft", "energy_above_hull_meV_per_atom": 0, "magnetic_order": "none"}, "notes_on_the_results": {"notes": ["Relaxing moves the nearest atoms: 3 O by between 0.24 Å inwards and 0.40 Å outwards. The distances that shorten by 0.4 Å or more, to under 3.6 Å, are 1 B–O from 2.64 to 1.58 Å, 1 O–O from 2.40 to 1.44 Å, 1 B–O from 3.03 to 2.32 Å, 1 B–B from 3.31 to 2.67 Å, 1 B–O from 3.16 to 2.42 Å, 1 B–B from 3.31 to 2.79 Å and 8 more, which may include new bonds.", "The crystal's gap in r²SCAN is 7.35 eV, and the vacancy leaves 2.0 electrons in it, about 0.7 eV above the valence band, and 1.0 empty states in it, about 1.2 eV above the valence band, and 2.0 empty states in it, about 6.1 eV above the valence band. Further filled levels lie up to about 0.3 eV above the valence band.", "Many real oxides, nitrides and halides trap a hole on one or two anions beside a cation's vacancy, and a functional without exact exchange tends to spread it. So such a vacancy's empty levels may lie much deeper in the gap, and nothing here shows that it is a shallow acceptor.", "A learned potential (PET-OMat) gave DFT its first guess, and found no other low minimum by pushing the atoms around this vacancy. From the undistorted crystal, DFT reached the same energy. Six further starting structures for DFT had a new bond between two of the vacancy's anions, or one anion moved into the empty site. Those gave no clearly lower form. Also relaxed: the same site from a starting structure with bonded anions, 1.08 eV higher (its largest move is O's 0.87 Å, its shortest new contact is O–O at 1.49 Å and its highest filled level lies about 0.9 eV above the valence band); the same site from a starting structure with bonded anions, 1.26 eV higher (its largest move is B's 0.95 Å, its shortest new contact is O–O at 1.39 Å and its highest filled level lies about 0.6 eV above the valence band)."]}, "run_times": {"this_property": ["The learned potential PET-OMat, relaxations of a supercell with a vacancy (134 atoms, 1 defect position): 3.7 min on 16 vCPUs (AMD EPYC).", "r²SCAN relaxation in a fixed cell, 17 runs (9 k-points): from 50 s (135 atoms, 6 steps) to 4.9 min (134 atoms, spin-polarised, 19 steps) on 16 vCPUs (AMD EPYC), summing to 38 min.", "r²SCAN single point, 18 runs (134 atoms, spin-polarised): from 47 s (9 k-points) to 2.2 min (3×3×3 k-mesh) on 16 vCPUs (AMD EPYC), summing to 19 min.", "r²SCAN single point (15 atoms, 243 k-points): 9 s on 4 vCPUs (AMD EPYC).", "r²SCAN single point (15 atoms, 81 k-points): 7 s on 4 vCPUs (Intel Xeon Platinum 8259CL).", "Together these used 16 vCPU-hours.", "Its runs, timed or not, include those on the perfect crystal, but not any shared ones behind its element's energy."]}}